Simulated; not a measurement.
{"formula": "SrS3", "space_group": "Aea2", "property": "point defect", "of": {"defect": "P on S's site", "site": ["S", "4a", 0, 0, 0.4635]}, "method": {"name": "DD-RSH-CAM supercell at one k-point, with the atoms held where r²SCAN+rVV10 left them after a search in PBEsol, and corrected for its size", "program": "VASP 6.6.1, with our DFT code for the band gap and the permittivities, and pydefect 0.10.1 for the correction", "known_error": "Four deep acceptors' levels were 0.4 to 1.2 eV deeper than measured."}, "notes": ["Only the nearest neighbours are listed, so longer bonds may be left out.", "The remaining notes are on the crystal's structure and ground state.", "A real form can lie above another if it is made at high pressure or temperature. DFT can also misrank two forms, as r²SCAN puts rutile above anatase, and hcp Co above bcc.", "The gap in r²SCAN+rVV10 is typically 20 to 30% too narrow, by our tests."], "caution": "Some of these results are doubtful; see the notes after them.", "values": {"host_band_gap_eV": 2.67, "stable_charges": [1, 0, -1], "transition_levels": [{"charges": "+1/0", "above_valence_band_eV": 0.18, "below_conduction_band_eV": 2.49}, {"charges": "0/-1", "above_valence_band_eV": 1.44, "below_conduction_band_eV": 1.23}]}, "structure": {"cell": {"a": 6.825, "b": 8.121, "c": 7.088}, "sites": [["Sr", "4a", 0, 0, 0], ["S", "4a", 0, 0, 0.4635], ["S", "8b", 0.1394, 0.1673, 0.6405]], "relaxed_in": "r²SCAN+rVV10", "starting_structure": "a calculated one from the Materials Project"}, "ground_state": {"method": "r²SCAN+rVV10", "program": "our DFT code", "energy_above_hull_meV_per_atom": 22, "magnetic_order": "none"}, "notes_on_the_results": {"notes": ["Charges from +1 to −1 were calculated, in a supercell of 48 atoms whose images lie 10.6 Å apart. There, at one mean-value k-point, away from Γ, VASP relaxed ten defect structures with PBEsol, and then, with r²SCAN+rVV10, the best at each charge that the defect held. A relaxation stops, often at its first step in the second functional, once it is predicted to gain under 4 meV more in the first or 8 meV in the second, and that gain is counted. One that runs out of steps may have up to 50 meV left. The size correction (after Kumagai and Oba) uses a static permittivity of 8.0 to 15.8 by axis. Of two sites it is on the one that is lowest at a charge of −1, by 1.40 eV in PBEsol. Its other charges were started only there, and on another site its levels may differ.", "VASP then ran DD-RSH-CAM on three of the defect's structures and on the perfect cell, with the atoms held. Those are the states that were stable in r²SCAN or might become so, and the hybrid hasn't tested any other charge. The valence-band top is the perfect cell's highest level, moved by r²SCAN's step from its k-point to the true top, and the gap of 2.7 eV is DD-RSH-CAM's by our DFT code. DD-RSH-CAM's share of exact exchange falls from 100% at short range to 20% at long range, which is the inverse of the crystal's electronic permittivity, and is half way between at 0.4 Å.", "As the Fermi level rises through the gap, the defect's charge goes from +1 to 0, then −1. (+1/0) lies 0.18 eV above the valence-band top and 2.49 eV below the conduction-band bottom. (0/−1) lies 1.44 eV above the valence-band top and 1.23 eV below the conduction-band bottom.", "Counting from the valence-band top, the study from r²SCAN+rVV10's energies, in HSE06's gap of 2.0 eV, has (+1/0) at 0.14 eV; (0/−1) at 0.99 eV. That puts (+1/0) 1.89 eV and (0/−1) 1.03 eV below HSE06's conduction-band bottom.", "At a charge of −1, it has 2 S at 2.13 Å, where S had 2 S at 2.08 Å. At a charge of 0, with one unpaired electron and 58% of the atoms' spin on one P, it has 2 S at 2.08 Å, where S had 2 S at 2.08 Å. At a charge of +1, it has 2 S at 2.05 Å, where S had 2 S at 2.08 Å.", "At a charge of +1, DD-RSH-CAM leaves a force of 1.2 eV/Å, net of any in the perfect cell, on an atom, so that state might gain up to some tenths of an eV by relaxing.", "The remaining notes are on the crystal's structure and ground state.", "Another structure of this formula, one built by analogy with a form of BaS₃, in space group P-42_1m, lies 10 meV per atom below the crystal."]}, "run_times": {"this_property": ["Our DFT code, r²SCAN DFPT permittivity and Born charges with their ground state (8 atoms, 128 k-points, further k-points of its own for the field's response): 29 s on 16 vCPUs (Intel Xeon).", "Our DFT code, RPA@r²SCAN dielectric matrix at one q-point with its ground state (8 atoms, 4 k-points, 819 empty bands, 150 eV screening cutoff): 13 s on 16 vCPUs (AMD EPYC).", "Our DFT code, DD-RSH-CAM single point (8 atoms, 108 k-points): 49 s on 16 vCPUs (AMD EPYC).", "Our DFT code, DD-RSH-CAM's screened stand-in single point with band energies (8 atoms, 108 k-points, bands at 2 k-points): 62 s on 16 vCPUs (AMD EPYC).", "Our DFT code, r²SCAN single point, 2 runs (8 atoms): 5 s (60 k-points) and 8 s (192 k-points) on 4 vCPUs.", "Our DFT code, r²SCAN single point with band energies (8 atoms, 60 k-points, bands at 79 k-points): 7 s on 16 vCPUs (Intel Xeon).", "Our DFT code, r²SCAN single point with band energies (8 atoms, 60 k-points, bands at 15 k-points): 7 s on 4 vCPUs (AMD EPYC 9R45).", "Our DFT code, HSE06 single point with band energies (8 atoms, 108 k-points, bands at 2 k-points): 58 s on 16 vCPUs (AMD EPYC).", "Our DFT code, r²SCAN single point with band energies (8 atoms, 108 k-points, bands at 4 k-points): 9 s on 4 vCPUs (AMD EPYC).", "Our DFT code, r²SCAN DFPT Γ-point phonons, permittivity and Born charges with their ground state (8 atoms, 128 k-points, further k-points of its own for the field's response): 31 s on 16 vCPUs (AMD EPYC).", "Our DFT code, r²SCAN DFPT Γ-point phonons with their ground state (8 atoms, 500 k-points): 40 s on 16 vCPUs (AMD EPYC).", "pydefect, finite-size charge corrections, 11 runs: 2 to 3 s each on 4 vCPUs, summing to 23 s.", "Its runs, timed or not, include those on the perfect crystal, and the semilocal search for the defect's structures."]}}